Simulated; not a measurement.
{"formula": "GaSb", "space_group": "F-43m", "property": "relaxed structure and ground state", "method": {"name": "optB88-vdW", "program": "VASP 6.6.1", "in_general": "The crystal is relaxed with density functional theory in VASP, a plane-wave PAW code, using optB88-vdW, a nonlocal van der Waals functional, with spin. DFT starts from a learned potential's guess (PET-MAD or PET-OMat) where that lies near the starting structure, and from the starting structure too where the guess goes far. A few collinear magnetic orders are tried wherever a moment survives, and the relaxation keeps the starting symmetry unless such an order lowers it. All this is at 0 K, for perfectly ordered crystals, without zero-point energy, spin–orbit coupling or a Hubbard U. VASP gives the energies, forces and stresses, and our own optimiser moves the atoms and the cell, with the stress corrected for the finite cutoff."}, "structure": {"cell": {"a": 6.203}, "sites": [["Ga", "4a", 0, 0, 0], ["Sb", "4c", 0.25, 0.25, 0.25]], "relaxed_in": "optB88-vdW", "starting_structure": "a calculated one from the Materials Project", "before_relaxation": {"space_group": "F-43m", "cell": {"a": 6.137}, "sites": [["Ga", "4a", 0, 0, 0], ["Sb", "4c", 0.25, 0.25, 0.25]]}}, "values": {"volume_Å3_per_atom": 29.84, "density_g_per_cm3": 5.33, "formation_energy_eV_per_atom": -0.151, "band_gap_eV": 0.0, "magnetic_order": "none"}, "notes_on_the_results": {"notes": ["Relaxed GaSb: space group F-43m, 2 atoms in the primitive cell, 29.84 Å³ per atom, 5.33 g/cm³", "Neighbours: Ga has 4 Sb at 2.69 Å [tetrahedron]. Sb has 4 Ga at 2.69 Å [tetrahedron].", "Formation energy: −0.151 eV per atom, from α-Ga (space group Cmce) and rhombohedral Sb (space group R-3m).", "Magnetism: no moments survive from a start with parallel spins.", "Band gap (optB88-vdW): none, or under 0.05 eV, as the valence and conduction bands touch or nearly do. The density of states at the Fermi level, averaged over about 0.1 eV, is under 0.02 per eV per atom."]}, "run_times": {"this_calculation": ["VASP, optB88-vdW single point (2 atoms, 5×5×5 k-mesh, spin-polarised, light settings): 10 s on 16 vCPUs (AMD EPYC).", "The learned potential PET-OMat, finite-difference Hessian to precondition DFT's relaxation, 2 runs (2 atoms): 7 to 11 s each on 4 vCPUs (AMD EPYC).", "VASP, optB88-vdW relaxation, 2 runs (2 atoms, 3 steps): 40 s (9×9×9 k-mesh) and 61 s (12×12×12 k-mesh) on 16 vCPUs (AMD EPYC).", "VASP, optB88-vdW single point with band energies (2 atoms, 9×9×9 k-mesh, bands at 320 k-points): 37 s on 16 vCPUs (AMD EPYC).", "Together these used 41 vCPU-minutes."]}}